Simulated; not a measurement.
{"formula": "YbAl3AmO7", "space_group": "Cmm2", "property": "magnetic ground state among collinear orders", "method": {"name": "r²SCAN", "program": "dft", "known_error": "On compounds of Ce, Yb and the actinides in our tests, it told rightly whether a magnet has a net moment or is an antiferromagnet in 29 of 41, and gave moments to 30 of 43 that have no magnetic order."}, "notes": ["The moments are spins alone, and a site's is that within a sphere whose radius is about 0.4 of its atom's shortest bond.", "The values with spin–orbit coupling rest on a further run, with no atom moved and the spins started along c. All the others leave it out.", "The polarisation is averaged over about 0.1 eV.", "Nearly all the compounds of Am from which the hull is built are copies of like elements' compounds, so a missing competing phase is likelier than usual.", "r²SCAN binds trivalent Yb too weakly, by about 0.6 eV for each Yb atom beyond its usual error, and divalent YbCl₂ by 0.4, in our tests against measurement. It also puts Yb's filled 4f levels too high, which narrows the gap of a compound of divalent Yb or closes it.", "A partly filled 5f shell has several states in r²SCAN, and a calculation can end in one that is up to 0.1 eV per atom above the lowest, with another gap and another ranking of the magnetic orders. In our tests against measurement, r²SCAN bound trivalent americium too weakly, by about 0.8 eV for each Am atom, and tetravalent by 0.4. So it can make americium divalent where it really isn't.", "The moments on americium are the spins alone, without the orbital moment. In trivalent americium, the usual kind, the orbital moment cancels the spin, so americium may really have no moment.", "r²SCAN can give a metal moments that are too large, or that the real one lacks, and can choose the wrong order."], "caution": "Some of these results are doubtful; see the notes after them.", "values": {"magnetic_order": "ferromagnetic", "kind_of_order_is_decided_in_this_method": false, "net_moment_μB_per_formula_unit": 6.0, "magnetisation_T": 0.45, "site_moments_μB": {"Yb": -0.46, "Am": 5.9}, "spin_polarisation_at_fermi_level_percent": 100, "whole_band_gap_of_the_insulating_spin_eV": 2.25, "with_spin_orbit": {"sizes_of_spin_moments_μB": {"Yb": 0.35, "Am": 5.72}, "net_spin_moment_μB_per_formula_unit": 5.96}, "without_it_on_the_same_k_points": {"sizes_of_spin_moments_μB": {"Yb": 0.46, "Am": 5.9}, "net_spin_moment_μB_per_formula_unit": 6.0}, "list_of_orders": [{"order": "parallel spins", "energy_meV_per_magnetic_atom": 0}, {"order": "spins opposed in all of the Am–Am pairs at 3.59 Å, all at 5.12 Å and 3/4 of the Am–Yb pairs at 4.12 Å", "energy_meV_per_magnetic_atom": 0.5}, {"order": "spins opposed in none of the Am–Am pairs at 3.59 Å, all at 5.12 Å and all of the Am–Yb pairs at 4.12 Å", "energy_meV_per_magnetic_atom": 0.5}]}, "structure": {"cell": {"a": 10.876, "b": 11.07, "c": 5.124}, "sites": [["Yb", "4d", 0.1591, 0, 0], ["Al", "4c", 0.25, 0.25, 0.4734], ["Al", "4d", 0.3517, 0, 0.443], ["Al", "4e", 0, 0.1405, 0.5215], ["Am", "4e", 0, 0.3378, 0.9716], ["O", "2a", 0, 0, 0.6765], ["O", "2b", 0, 0.5, 0.3158], ["O", "4d", 0.3503, 0, 0.7808], ["O", "4e", 0, 0.1336, 0.1827], ["O", "8f", 0.1244, 0.2143, 0.6708], ["O", "8f", 0.2173, 0.3769, 0.2795]], "relaxed_in": "r²SCAN", "starting_structure": "a guess, made by putting other elements into another crystal's structure, with its cell estimated from like compounds, by learned potentials and a fit to DFT's volumes"}, "ground_state": {"method": "r²SCAN", "program": "dft", "energy_above_hull_meV_per_atom": 0}, "notes_on_the_results": {"notes": ["By their coarse meshes of k-points, the list's energies can be several meV off.", "The magnetic order is undecided, since the lowest states are too close to rank with confidence. One of them has opposed spins and no net moment, and the values are for another. The opposed moments on Yb are too small to count in the order's name, and over 0.5 μB they would make it ferrimagnetic.", "This is the lowest state found from 22 collinear starts. The list's distances and energies, per Am, are from rougher runs with fewer k-points, on the structure relaxed from parallel spins. With the two compared states relaxed and with the full k-points, the best other state lies 0.5 meV per Am higher. The list leaves out further states, from +0.9 up.", "The ground state's Fermi level lies less than 0.1 eV above a gap of about 0.3 eV, with 2 electrons between them for every 24 atoms, and less than 0.1 eV below a gap of about 0.9 eV, with 2 holes between them for every 24 atoms. It is a half-metal, with its gap in the minority spin. r²SCAN puts the filled 5f levels of americium too high and the empty ones too low, which can close a gap, and then makes its magnetic order and spin polarisation unreliable. Such salts are usually insulators, so the real crystal may well have a gap."]}}